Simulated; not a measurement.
{"formula": "YAgSb2", "space_group": "P4/nmm", "property": "electron–phonon coupling and superconductivity", "method": {"name": "Harmonic phonons and their coupling to the electrons by linear response in r²SCAN, without spin–orbit coupling, and then the isotropic Eliashberg equations, with an assumed μ* of 0.13, the conventional value (arXiv:cond-mat/9604124), which we take at the phonons' root mean square energy", "program": "dft", "known_error": "In our tests on 39 superconductors it gave 0.3 to 5.5 times the measured transition temperature, and typically 1.3 times, on 20 its λ was typically 1.5 times the value inferred from experiment, and a few metals that hardly superconduct, or don't, got transitions of up to 12 K."}, "notes": ["The mesh of phonons stands for a supercell 12 Å wide. The electrons' smearing of 0.4 eV, with which the phonons were calculated, can hide a weak charge-density wave. For the sums over the Fermi surface, the phonons and their coupling were interpolated onto a much denser mesh.", "The anisotropic transition temperature is from equations that let the gap vary over the Fermi surface, and follow the density of states away from the Fermi level.", "A transition temperature of zero means that none was found down to 0.1 K."], "caution": "Some of these results are doubtful; see the notes after them.", "values": {"electron_phonon_coupling_lambda": 0.34, "lambda_by_the_element_that_moves": {"Y": 0.09, "Ag": 0.06, "Sb": 0.18}, "three_lowest_branches_share_of_lambda_percent": 13, "most_strongly_coupled_share_of_the_zone_that_gives_half_of_lambda_percent": 37, "superconducting_temperature_K": 0.0, "superconducting_temperature_at_other_mu_star_K": {"0.10": 0.18, "0.16": 0}, "superconducting_temperature_anisotropic_K": 0.17, "sommerfeld_coefficient_with_phonon_enhancement_mJ_per_K2_per_mol_of_formula_units": 3.9, "states_of_both_spins_at_fermi_level_per_eV_per_atom": 0.31, "plasma_energy_eV": 4.6, "root_mean_square_fermi_speed_1e6_m_per_s": 0.81, "coupling_weighted_logarithmic_mean_phonon_energy_meV": 12, "coupling_weighted_root_mean_square_phonon_energy_meV": 14, "lambda_times_mean_square_phonon_energy_meV2": 65, "phonon_energy_below_which_half_of_lambda_lies_meV": 14, "highest_phonon_energy_meV": 20}, "structure": {"origin_choice": 2, "cell": {"a": 4.289, "c": 10.705}, "sites": [["Y", "2c", 0.25, 0.25, 0.2675], ["Ag", "2a", 0.75, 0.25, 0], ["Sb", "2b", 0.75, 0.25, 0.5], ["Sb", "2c", 0.25, 0.25, 0.8197]], "relaxed_in": "r²SCAN", "starting_structure": "a calculated one from the Materials Project"}, "ground_state": {"method": "r²SCAN", "program": "dft", "energy_above_hull_meV_per_atom": 0, "magnetic_order": "none"}, "notes_on_the_results": {"notes": ["The density of states is averaged over much less than 0.1 eV, and a mean over that range differs from it.", "With an eighth of the points on the mesh for the Fermi surface, λ comes out 4% lower. The full mesh's density of states is within 3% of the converged one. There were 2 runs, in which the phonons' mesh, the k-points and the Fermi surface's mesh stood for supercells of the following widths. At 12, 36 and 97 Å, the Fermi surface wasn't well resolved, and λ was 0.32. The run at 12, 36 and 146 Å gave this result. The phonons' own mesh wasn't refined. At q = (0, 0, 0.5), q = (0.5, 0, 0.5) and q = (0.5, 0.5, 0.5) in the reciprocal axes of the cell that is given, where a distortion would double the primitive cell, the phonons are merely interpolated, so an instability there could be missed."]}, "run_times": {"this_property": ["r²SCAN single point, 2 runs (8 atoms): 7 s (64 k-points) and 10 s (432 k-points) on 4 vCPUs (AMD EPYC).", "r²SCAN relaxation (8 atoms, 196 k-points, 2 steps): 9 s on 4 vCPUs (AMD EPYC).", "r²SCAN DFPT electron–phonon coupling with its ground state, Boltzmann resistivity and Eliashberg equations, 2 runs (8 atoms, 216 k-points, 8-point q-mesh): 12 min (13,824-point fine k- and q-mesh) and 16 min (4,096-point fine k- and q-mesh) on 60 vCPUs (AMD EPYC).", "Together these used 28 vCPU-hours."]}}